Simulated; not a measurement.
{"formula": "W8Mn", "space_group": "I4/mmm", "property": "magnetic ordering temperature, exchange couplings and magnons", "method": {"name": "r²SCAN linear response, with a classical Monte Carlo", "program": "The DFT code and UppASD 6.0.2"}, "notes": ["The spins are turned slightly, with all the electrons free to relax, and the energy is mapped on E = −Σ J e·e over pairs of unit vectors, so a positive J favours parallel spins.", "The model leaves out anisotropy, which can hold a collinear order against a small gain.", "The Curie–Weiss temperature is much rougher than an ordering temperature, and can have the wrong sign where couplings compete.", "A coupling's neighbours are the number of such pairs that an atom of its first site has, on average.", "An element's sites are numbered as they come in the structure.", "The values leave out spin–orbit coupling.", "The remaining notes are on the crystal's structure and ground state.", "r²SCAN can give a metal moments that are too large, or that the real one lacks, and can choose the wrong order."], "caution": "Some of these results are doubtful; see the notes after them.", "structure": {"cell": {"a": 9.419, "c": 3.166}, "sites": [["W", "8h", 0.3344, 0.3344, 0], ["W", "8i", 0.331, 0, 0], ["Mn", "2a", 0, 0, 0]], "relaxed_in": "r²SCAN", "starting_structure": "a calculated one from the Alexandria database"}, "values": {"curie_temperature_K": null, "mean_field_temperature_K": null, "curie_weiss_temperature_K": 300, "model_keeps_the_order": false, "magnon_bandwidth_meV": null, "mean_spins_with_what_they_induce_μB": {"Mn": 2.43}, "chief_couplings": [{"pair": "Mn–Mn", "distance_Å": 3.17, "neighbours": 2, "J_meV": 46.6}, {"pair": "Mn–Mn", "distance_Å": 6.33, "neighbours": 2, "J_meV": 2.2}, {"pair": "Mn–Mn", "distance_Å": 6.85, "neighbours": 8, "J_meV": 3.2}, {"pair": "Mn–Mn", "distance_Å": 8.18, "neighbours": 8, "J_meV": -4.0}, {"pair": "Mn–Mn", "distance_Å": 9.42, "neighbours": 4, "J_meV": 1.7}, {"pair": "Mn–Mn", "distance_Å": 10.35, "neighbours": 8, "J_meV": 1.0}]}, "ground_state": {"method": "r²SCAN", "program": "dft", "energy_above_hull_meV_per_atom": 84, "magnetic_order": "ferromagnetic", "kind_of_order_is_decided_in_this_method": false}, "notes_on_the_results": {"notes": ["In this calculation it is a metal. The moment on W1 (0.11 μB) counts as induced, and not as a spin. Induced moments are by Hirshfeld's partitioning.", "All of one atom's couplings add up to: Mn +77.5 meV. The model fades them out between 12 and 24 Å, and each sum is of the faded ones, though the chief couplings are given whole. Couplings that aren't listed change these sums markedly.", "Cooled in UppASD, the model ends in a spiral or canted state, 19 meV per spin below this order. That gain is 33.2% of the cooled state's energy. In that state the Mn–Mn pairs at 6.85 Å that are parallel in this order have a mean cosine of 0.00, and the Mn–Mn pairs at 8.18 Å that are parallel in this order have a mean cosine of 0.00.", "In a classical Monte Carlo (UppASD) the cooled state orders at 234 K, against 449 K in mean field. Since that state isn't the collinear order that was calculated, neither of its temperatures is given as a value. Couplings from small turns may not hold so far from the calculated order, so they suggest only that turning some spins would lower it.", "The response is on a k-mesh of 648 points, with a smearing of 0.1 eV.", "A metal's distant couplings converge slowly. In our test on 142 metals of up to 16 atoms, by the force theorem, a k-mesh 1.5 times as fine, with the couplings faded out by 36 Å, changed the mean-field temperature by a median 1%. It changed those stiffnesses and magnon speeds that we would give as values by a median 3%, and one in ten by over 14%, and it reversed the order's stability against small turns in 9 of the metals.", "The remaining notes are on the crystal's structure and ground state.", "The magnetic order is undecided, since the lowest states are too close to rank with confidence."]}, "run_times": {"this_property": ["r²SCAN single point (9 atoms, 96 k-points, spin-polarised, light settings): 9 s on 4 vCPUs (Intel Xeon).", "r²SCAN single point with exchange couplings (9 atoms, 648 k-points, spin-polarised): 4.3 min on 8 vCPUs (Intel Xeon).", "UppASD, classical Heisenberg Monte Carlo temperature scan with the model's ground state (1 spin and 197 couplings per cell, supercells of some thousands of spins): 8.7 min on 2 vCPUs (AMD EPYC).", "Together these used 53 vCPU-minutes."]}}